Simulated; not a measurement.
{"formula": "LiCaYBr6", "space_group": "P-31c", "property": "point defect", "of": {"defect": "Mg on Y's site"}, "method": {"name": "r²SCAN+rVV10 supercell at one k-point, searched from several starting structures in PBEsol, corrected for its size, and set against HSE06's band edges", "program": "VASP 6.6.1, with our DFT code for the band edges and the permittivity, and pydefect 0.10.1 for the correction", "known_error": "Twenty-four acceptors' levels were 0.26 eV from measured ones on average, and mostly too deep, and localised holes were up to 0.8 eV too deep; formation energies were 0.5 eV off for Schottky and Frenkel pairs, nearly all in halides, and a like calculation of neutral oxygen vacancies was 0.8 eV off."}, "notes": ["Charges from +3 to −1 were calculated, in a supercell of 54 atoms whose images lie 12.0 Å apart. There, at one mean-value k-point, away from Γ, VASP relaxed 15 defect structures with PBEsol, and then, with r²SCAN+rVV10, the best at each charge that the defect held. A relaxation stops, often at its first step in the second functional, once it is predicted to gain under 4 meV more in the first or 8 meV in the second, and that gain is counted. One that runs out of steps may have up to 50 meV left. The size correction (after Kumagai and Oba) uses a static permittivity of 8.3 to 8.7 by axis.", "The remaining notes are on the crystal's structure and ground state.", "The gap of a halide in r²SCAN+rVV10 is typically 25 to 35% too narrow, by our tests."], "caution": "Some of these results are doubtful; see the notes after them.", "structure": {"cell": {"a": 6.932, "c": 12.756}, "sites": [["Li", "2c", "1/3", "2/3", 0.25], ["Ca", "2b", 0, 0, 0], ["Y", "2d", "2/3", "1/3", 0.25], ["Br", "12i", 0.0074, 0.3499, 0.127]], "relaxed_in": "r²SCAN+rVV10", "starting_structure": "a calculated one from the Alexandria database"}, "values": {"host_band_gap_eV": 5.22, "stable_charges": [0, -1], "further_charges_may_be_stable": true, "transition_levels": [{"charges": "0/-1", "above_valence_band_eV": 1.48, "below_conduction_band_eV": 3.74, "kind": "hole localised at the defect"}], "formation_energy_with_fermi_level_at_valence_band_top_eV": {"0": 1.52, "-1": 3.0}, "formation_energy_with_fermi_level_in_mid_gap_eV": 0.39, "growth_for_these_energies": {"favours_the_defect": "most", "chemical_potentials_from_elements_at_0_K_eV": {"Mg": -2.99, "Y": -5.29}, "in_equilibrium_with": ["the phases into which the crystal would decompose, in its place", "Br₂ gas at 1000 K and 1 bar", "solid LiBr from the Materials Project", "solid YBr₃ (structure by analogy)", "solid Li₆MgBr₈ from the Materials Project"]}, "unpaired_electrons": {"0": 1, "-1": 0}, "capture_of_a_carrier": {"charge_before": 0, "captures": "electron", "zero_phonon_line_eV": 3.74, "relaxation_energy_eV": 1.34, "mean_phonon_energy_meV": 22, "huang_rhys_factor": 60.8, "classical_barrier_to_nonradiative_capture_eV": 1.07, "emission_peak_if_radiative_eV": 2.39, "emission_width_at_300_K_eV": 0.64}}, "ground_state": {"method": "r²SCAN+rVV10", "program": "our DFT code", "energy_above_hull_meV_per_atom": 9, "magnetic_order": "none"}, "notes_on_the_results": {"notes": ["Aligned by the mean electrostatic potential, HSE06's valence-band top lies 0.45 eV below r²SCAN+rVV10's, and its conduction-band bottom 0.31 eV above r²SCAN+rVV10's, whose gap is 4.46 eV with the supercell's settings. Unless it is said below, a deep level stays put while those edges move, so its depth changes by that edge's shift.", "At the level (0/−1) the hole is localised on a pair of Br that were 3.86 Å apart. Its energy is taken from the orbital that it empties, in the distorted cell with that orbital filled, since r²SCAN would spread it out, and moves with the valence-band top from r²SCAN to HSE06. It isn't known whether the defect can turn positive, since no starting structure put a second hole into the first one's distortion.", "At a charge of −1, it has 6 Br at 2.69 Å, where Y had 6 Br at 2.79 Å. At a charge of 0 the defect has the localised hole. It is shared by two Br, which close from 3.86 to 2.99 Å and hold 49% and 46% of its orbital.", "These energies put the crystal 9 meV per atom above its competing phases of other formulas, which is within the functional's error, so it is taken as level with them, which narrows the chemical potentials' range or fixes them.", "At a charge of 0 the defect can capture an electron from the conduction-band bottom, which frees 3.74 eV. The atoms then move, by 7.8 amu^½ Å in mass-weighted distance, and give 1.34 eV to phonons, so the emission peaks at 2.39 eV. Of that relaxation, 0.30 eV is the correction for the cell's size, mostly for the ions' polarisation beyond it. The motion and its forces are only those within the cell. By the forces that set off that motion, the phonons' mean energy is 22 meV, and so the Huang–Rhys factor is 61. That makes the band 0.41 eV wide at half its height in the cold, and 0.64 eV at 300 K. The two states' parabolas cross 1.1 eV up, which is the classical barrier to capture without light. Any error in HSE06's gap passes into these energies. Stiff modes rule the phonons' mean energy, so the Huang–Rhys factor is a lower bound. The electron is taken from its band's edge, though by this method it first traps itself in this crystal, by 0.31 eV, which would lower the zero-phonon line by as much. In our tests in GaN, this method's emission peaks were 0.15 to 0.9 eV too low.", "By this method a hole also traps itself in the perfect crystal, by 0.63 eV, so no more than the rest of its depth binds it to the defect.", "Br₂ is taken as no richer than at 1000 K and 1 bar, and all else is at 0 K. With the Fermi level less than 2.22 eV below the conduction-band bottom its energy is below zero, so it would form until it had pushed the Fermi level back.", "Only the nearest neighbours are listed, so longer bonds may be left out. HSE06 often makes so wide a gap too narrow, by a few tenths of an eV or, in the widest, by over 2 eV, so levels may lie further from one edge or both than is given, and one just inside the true gap may be missed. The edges' error also passes into the formation energies of charged states, and of those with a shallow or localised carrier."]}, "run_times": {"this_property": ["Our DFT code, r²SCAN single point, 2 runs (18 atoms): 13 s (32 k-points) and 17 s (75 k-points) on 4 vCPUs (Intel Xeon).", "Our DFT code, r²SCAN single point with band energies (18 atoms, 32 k-points, bands at 25 k-points): 7 s on 16 vCPUs (Intel Xeon).", "Our DFT code, r²SCAN single point with band energies, 2 runs (18 atoms): 18 s (48 k-points, bands at 4 k-points) and 19 s (32 k-points, bands at 9 k-points) on 4 vCPUs (Intel Xeon).", "Our DFT code, HSE06 single point (18 atoms, 12 k-points): 29 s on 16 vCPUs (Intel Xeon).", "Our DFT code, r²SCAN DFPT Γ-point phonons, permittivity and Born charges with their ground state (18 atoms, 32 k-points, further k-points of its own for the field's response): 39 s on 16 vCPUs (Intel Xeon).", "pydefect, finite-size charge corrections, 23 runs: 2 to 4 s each on 4 vCPUs (Intel Xeon), summing to 54 s.", "Its runs, timed or not, include those on the perfect crystal, and any on an element, but not those behind its hull of competing phases."]}}